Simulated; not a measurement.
{"series": "Ions by the loss of CO from Pt(CO)3L (L neutral), in the gas", "what_changes": "the ligand L", "about": "These values are gathered from the members' own records, and the series may have further members that aren't given here. A pair of members is compared in the methods that have both. The methods disagree on it if two put it in opposite orders, each by more than any stated margin, and it's otherwise too close to tell if one is within that margin. Signs are counted likewise. A percentage is null where the mean size is within the margin. Agreement between methods doesn't show that they're right.", "quantities": [{"quantity": "the threshold at 0 K of dissociative ionisation, in eV", "methods_and_checks": ["A threshold is the least energy that an electron has to bring for the parts at rest, with no barrier or resonance calculated, and a negative one means that the step gives out energy. Single points in PySCF, in a triple-zeta basis with diffuse functions (quadruple zeta for CCSD(T)), on ωB97X-D3(BJ) structures, with a shared spin–orbit shift and, unless the value is vertical, zero-point energy. A member may never have been made. Each ion has the lowest form that any start reached. Other isomers weren't searched for, and may lie lower. The check that follows covers only the members that are marked as within it. On 16 measured thresholds of dissociative ionisation (of halomethanes, three hydrides and three carbonyls), ωB97M-V is off by a mean of 0.25 eV (2.1%), which passes the limit of 3% that was set beforehand, as do its trends."], "members": [{"member": "e⁻ + Pt(C2H4)(CO)3 → Pt(C2H4)(CO)2⁺ + CO + 2 e⁻ (L = C2H4, ethylene)", "ωB97M-V": 8.43, "PBE0-D3(BJ)": 8.72, "r²SCAN-D4": 8.92, "B2GP-PLYP-D3(BJ)": 8.84}, {"member": "e⁻ + Pt(CO)4 → Pt(CO)3⁺ + CO + 2 e⁻ (L = CO, carbonyl)", "note": "ωB97M-V lies 0.33 eV outside the other functionals' range for this value, so the main value is unsure. In smaller compounds of transition metals where it did so, CCSD(T) usually lay towards the others.", "ωB97M-V": 8.98, "PBE0-D3(BJ)": 9.31, "r²SCAN-D4": 9.53, "B2GP-PLYP-D3(BJ)": 9.4}, {"member": "e⁻ + Pt(CO)3(CNMe) → Pt(CO)2(CNMe)⁺ + CO + 2 e⁻ (L = CNMe, methyl isocyanide)", "note": "ωB97M-V lies 0.31 eV outside the other functionals' range for this value, so the main value is unsure. In smaller compounds of transition metals where it did so, CCSD(T) usually lay towards the others.", "ωB97M-V": 7.89, "PBE0-D3(BJ)": 8.2, "r²SCAN-D4": 8.42, "B2GP-PLYP-D3(BJ)": 8.3}, {"member": "e⁻ + Pt(CO)3(PH3) → Pt(CO)2(PH3)⁺ + CO + 2 e⁻ (L = PH3, phosphine)", "ωB97M-V": 8.3, "PBE0-D3(BJ)": 8.54, "r²SCAN-D4": 8.72, "B2GP-PLYP-D3(BJ)": 8.63, "CCSD(T)": 8.33}, {"member": "e⁻ + Pt(CO)3(PMe3) → Pt(CO)2(PMe3)⁺ + CO + 2 e⁻ (L = PMe3, trimethylphosphine)", "ωB97M-V": 7.64, "PBE0-D3(BJ)": 7.82, "r²SCAN-D4": 7.97, "B2GP-PLYP-D3(BJ)": 7.94}, {"member": "e⁻ + Pt(CO)3(NH3) → Pt(CO)2(NH3)⁺ + CO + 2 e⁻ (L = NH3, ammine)", "ωB97M-V": 7.96, "PBE0-D3(BJ)": 8.27, "r²SCAN-D4": 8.5, "B2GP-PLYP-D3(BJ)": 8.36, "CCSD(T)": 8.02}, {"member": "e⁻ + Pt(CO)3(NMe3) → Pt(CO)2(NMe3)⁺ + CO + 2 e⁻ (L = NMe3, trimethylamine)", "note": "ωB97M-V lies 0.30 eV outside the other functionals' range for this value, so the main value is unsure. In smaller compounds of transition metals where it did so, CCSD(T) usually lay towards the others.", "ωB97M-V": 7.71, "PBE0-D3(BJ)": 8.01, "r²SCAN-D4": 8.21, "B2GP-PLYP-D3(BJ)": 8.07}, {"member": "e⁻ + Pt(CO)3(py) → Pt(CO)2(py)⁺ + CO + 2 e⁻ (L = py, pyridine)", "ωB97M-V": 7.53, "PBE0-D3(BJ)": 7.81, "r²SCAN-D4": 8.01, "B2GP-PLYP-D3(BJ)": 7.89}, {"member": "e⁻ + Pt(CO)3(SMe2) → Pt(CO)2(SMe2)⁺ + CO + 2 e⁻ (L = SMe2, dimethyl sulfide)", "ωB97M-V": 7.93, "PBE0-D3(BJ)": 8.16, "r²SCAN-D4": 8.32, "B2GP-PLYP-D3(BJ)": 8.29}], "agreement": {"all methods": {"on_each_member's_sign": {"agree": 9, "disagree": 0}, "on_each_pair's_order": {"agree": 33, "disagree": 0, "too_close_to_tell": 3}}, "PBE0-D3(BJ) against ωB97M-V": {"on_each_member's_sign": {"agree": 9, "disagree": 0}, "on_each_pair's_order": {"agree": 33, "disagree": 0, "too_close_to_tell": 3}, "mean_difference": 0.274, "mean_absolute_difference_as_percent_of_the_mean_size": 3.4, "mean_absolute_difference_in_changes_between_members_as_percent_of_their_mean_size": 10.6}, "r²SCAN-D4 against ωB97M-V": {"on_each_member's_sign": {"agree": 9, "disagree": 0}, "on_each_pair's_order": {"agree": 33, "disagree": 0, "too_close_to_tell": 3}, "mean_difference": 0.47, "mean_absolute_difference_as_percent_of_the_mean_size": 5.8, "mean_absolute_difference_in_changes_between_members_as_percent_of_their_mean_size": 16.7}, "B2GP-PLYP-D3(BJ) against ωB97M-V": {"on_each_member's_sign": {"agree": 9, "disagree": 0}, "on_each_pair's_order": {"agree": 33, "disagree": 0, "too_close_to_tell": 3}, "mean_difference": 0.372, "mean_absolute_difference_as_percent_of_the_mean_size": 4.6, "mean_absolute_difference_in_changes_between_members_as_percent_of_their_mean_size": 9.1}, "CCSD(T) against ωB97M-V": {"on_each_member's_sign": {"agree": 2, "disagree": 0}, "on_each_pair's_order": {"agree": 1, "disagree": 0}, "mean_difference": 0.045, "mean_absolute_difference_as_percent_of_the_mean_size": 0.6, "mean_absolute_difference_in_changes_between_members_as_percent_of_their_mean_size": 8.8}}}, {"quantity": "the threshold at 0 K of dissociative attachment, with the electron on what remains, in eV"}]}